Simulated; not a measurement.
{"formula": "HfTi2Ta", "space_group": "P4/mmm", "property": "magnetic ground state among collinear orders", "method": {"name": "r²SCAN", "program": "dft", "known_error": "On metals with no moment on V to Ni or in an f shell in our tests, it told rightly whether a magnet has a net moment or is an antiferromagnet in 4 of 7, gave moments to 7 of 18 that have no magnetic order, and made weak magnets' moments several times too large. Its competing phases and elements may have used any of our builds. Put on one zero, their energies agreed within 0.13 meV per atom in nine of ten, but about one magnetic run in fifty ended in another state."}, "notes": ["The moments are spins alone, and a site's is that within a sphere whose radius is about 0.4 of its atom's shortest bond.", "The values with spin–orbit coupling rest on a further run, with no atom moved and the spins started along c. All the others leave it out.", "r²SCAN can give a metal moments that are too large, or that the real one lacks, and can choose the wrong order."], "caution": "Some of these results are doubtful; see the notes after them.", "structure": {"cell": {"a": 3.368, "c": 6.691}, "sites": [["Hf", "1a", 0, 0, 0], ["Ti", "2h", 0.5, 0.5, 0.2746], ["Ta", "1b", 0, 0, 0.5]], "relaxed_in": "r²SCAN", "starting_structure": "a calculated one from the Alexandria database"}, "values": {"magnetic_order": "antiferromagnetic", "kind_of_order_is_decided_in_this_method": true, "net_moment_μB_per_formula_unit": 0.0, "site_moments_μB": {"Ti": [1.15, -1.15]}, "with_spin_orbit": {"sizes_of_spin_moments_μB": {"Ti": 1.14}}, "without_it_on_the_same_k_points": {"sizes_of_spin_moments_μB": {"Ti": 1.15}}, "list_of_orders": [{"order": "the ground state's order (spins opposed in all of the Ti–Ti pairs at 3.02 Å and all at 3.37 Å)", "energy_meV_per_magnetic_atom": -123}, {"order": "spins opposed in all of the Ti–Ti pairs at 3.02 Å and none at 3.37 Å (0.4 μB on Ti)", "energy_meV_per_magnetic_atom": -1.7}, {"order": "spins opposed in none of the Ti–Ti pairs at 3.02 Å and all at 3.37 Å (0.2 μB on Ti)", "energy_meV_per_magnetic_atom": -0.8}, {"order": "no moments", "energy_meV_per_magnetic_atom": 0}]}, "ground_state": {"method": "r²SCAN", "program": "dft", "energy_above_hull_meV_per_atom": 69}, "notes_on_the_results": {"notes": ["By their coarse meshes of k-points, the list's energies can be several meV off.", "Spins are opposed in all of the Ti–Ti pairs at 3.02 Å and in all at 3.37 Å. The spins form alternating (112) layers, 1.9 Å apart.", "This is the lowest state found from 20 collinear starts. The list's distances and energies, per Ti, are from rougher runs with fewer k-points, on one structure close to the final one. With the two compared states relaxed and with the full k-points, this state lies 83 meV per Ti below the state without moments."]}}